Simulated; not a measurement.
{"formula": "Bi2NiRhO8", "space_group": "P2/m", "property": "Bader charges", "method": {"name": "r²SCAN+U (U = 2.4 eV on Ni), with Bader's analysis of the density", "program": "our DFT code", "known_error": "In our tests on over 100 crystals, our DFT code's and VASP's mean charges of an element differed by 0.01 e in the median, and by about 0.3 e at most, in perchlorates, where our DFT code's match a calculation with all the electrons."}, "notes": ["Sites are numbered by element in the order of the structure's list, and are given only where an element's atoms differ by 0.05 e or more.", "A Bader charge is not an oxidation state: in a salt it's usually smaller, and in an alloy it also counts how the atoms share the space.", "Our own script averages the atoms' charges, and gives any maximum of the density on a bond between two like atoms of a non-metal or metalloid to those atoms.", "Electrons between the atoms, as in an electride, count as an atom's unless the density has a maximum there.", "The values leave out spin–orbit coupling.", "The remaining notes are on the crystal's structure and ground state.", "The magnetic orders were compared without spin–orbit coupling, which is strong on Rh, and can change which is lowest.", "r²SCAN+U can choose the wrong magnetic order, or give one to a crystal that really has none."], "caution": "The crystal's structure or ground state is in some doubt; see the notes after the results.", "structure": {"cell": {"a": 4.673, "b": 6.614, "c": 4.68, "beta": 90.5}, "sites": [["Bi", "2i", 0, 0.2458, 0], ["Ni", "1g", 0.5, 0, 0.5], ["Rh", "1h", 0.5, 0.5, 0.5], ["O", "2m", 0.2047, 0, 0.8001], ["O", "2n", 0.2104, 0.5, 0.7955], ["O", "4o", 0.3132, 0.2589, 0.3194]], "relaxed_in": "r²SCAN+U (U = 2.4 eV on Ni)", "starting_structure": "a calculated one from the Alexandria database"}, "values": {"mean_charges_e": {"Bi": 2.57, "Ni": 1.42, "Rh": 1.74, "O": -1.04}, "charges_of_unlike_sites_e": {"O1": -1.11, "O2": -1.02, "O3": -1.01}, "mean_basin_volumes_Å3": {"Bi": 13.0, "Ni": 9.0, "Rh": 11.0, "O": 12.3}}, "ground_state": {"method": "r²SCAN+U", "program": "our DFT code", "energy_above_hull_meV_per_atom": 73, "magnetic_order": "antiferromagnetic"}, "notes_on_the_results": {"notes": ["The remaining notes are on the crystal's structure and ground state.", "The crystal's structure is within 0.1 Å of space group Cmmm.", "The crystal comes out as a metal with its U, which suits insulators: a U favours moments, and an order of charges or orbitals that would open a gap can be missed."]}, "run_times": {"this_property": ["Our DFT code, r²SCAN+U single point with Bader charges (24 atoms, 324 k-points, spin-polarised): 45 s on 16 vCPUs (AMD EPYC)."]}}